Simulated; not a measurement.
{"formula": "Ba2CuZn3Ge4", "space_group": "P-4m2", "property": "relaxed structure and formation energy", "method": {"name": "r²SCAN", "program": "dft", "known_error": "On alloys and other crystals with few anions or none in our tests, it missed measured formation enthalpies by 0.05 eV per atom and volumes by 1.5% on average. Its competing phases and elements may have used any of our builds. Put on one zero, their energies agreed within 0.13 meV per atom in nine of ten, but about one magnetic run in fifty ended in another state."}, "notes": ["A learned potential took the relaxation's first steps, and DFT finished it. No distortion of lower symmetry was looked for, except any that an order of spins or orbitals brings, so the crystal may be unstable against one.", "The hull is built from a list of measured and predicted phases of these elements, in the same method. Most of those were relaxed by a learned potential and then loosely by DFT, which in a few left the potential's cell as it was.", "In our tests the cohesive energies of 22 transition metals missed by 0.4 eV per atom on average, and a compound carries its elements' errors in proportion.", "The states at the Fermi level are averaged over about 0.1 eV.", "A label such as Zn1 counts that element's sites, in the structure's order.", "The formation energy is relative to bcc Ba, fcc Cu, hcp Zn and diamond Ge.", "Our list of phases has no other structure of this formula, so none was compared."], "structure": {"cell": {"a": 4.47, "c": 10.601}, "sites": [["Ba", "2g", 0, 0.5, 0.2453], ["Cu", "1a", 0, 0, 0], ["Zn", "1b", 0.5, 0.5, 0], ["Zn", "2g", 0, 0.5, 0.6317], ["Ge", "1c", 0.5, 0.5, 0.5], ["Ge", "1d", 0, 0, 0.5], ["Ge", "2g", 0, 0.5, 0.8774]], "relaxed_in": "r²SCAN", "before_relaxation": {"source": "a calculated one from the Alexandria database", "space_group": "P-4m2", "cell": {"a": 4.523, "c": 10.692}, "sites": [["Ba", "2g", 0, 0.5, 0.2435], ["Cu", "1a", 0, 0, 0], ["Zn", "1b", 0.5, 0.5, 0], ["Zn", "2g", 0, 0.5, 0.633], ["Ge", "1c", 0.5, 0.5, 0.5], ["Ge", "1d", 0, 0, 0.5], ["Ge", "2g", 0, 0.5, 0.8784]]}}, "values": {"formation_energy_eV_per_atom": -0.389, "energy_above_hull_meV_per_atom": 45, "cohesive_energy_eV_per_atom": 3.18, "band_gap_eV": 0.0, "states_at_fermi_level_per_eV_per_atom": 0.3, "unenhanced_sommerfeld_coefficient_mJ_per_K2_per_mol_of_atoms": 0.7, "density_g_per_cm3": 6.47, "volume_Å3_per_atom": 21.18, "magnetic_order": "none", "dimensions_of_bonding": 3, "is_polar": false, "nearest_neighbours_Å": {"Cu–Ge": 2.59, "Zn–Ge": 2.59, "Ba–Ge": 3.42}, "neighbours": {"Ba": "8 Ge (4 at 3.42 and 4 at 3.50 Å), 6 Zn (4 at 3.42 and 2 at 3.43 Å) and 2 Cu at 3.43 Å [1 more Ge at 3.90 Å]", "Cu": "4 Ge at 2.59 Å, 4 Zn at 3.16 Å and 4 Ba at 3.43 Å", "Zn1": "4 Ge at 2.59 Å, 4 Cu at 3.16 Å and 4 Ba at 3.43 Å", "Zn2": "5 Ge (1 at 2.60 and 4 at 2.64 Å) and 4 Ba at 3.42 Å", "Ge1 and Ge2": "4 Zn at 2.64 Å, 4 Ge at 3.16 Å and 4 Ba at 3.50 Å [distorted cuboctahedron]", "Ge3": "2 Cu at 2.59 Å, 3 Zn (2 at 2.59 and 1 at 2.60 Å) and 4 Ba at 3.42 Å [1 more Ba at 3.90 Å]"}, "lowest_mixture_of_other_formulas": [{"formula": "BaGe2", "space_group": "Pnma", "share_of_atoms": 0.39, "formation_energy_eV_per_atom": -0.631, "structure_is_from": "the Materials Project"}, {"formula": "BaZn2Ge2", "space_group": "I4/mmm", "share_of_atoms": 0.35, "formation_energy_eV_per_atom": -0.446, "structure_is_from": "the Materials Project"}, {"formula": "Cu5Zn8", "space_group": "I-43m", "share_of_atoms": 0.26, "formation_energy_eV_per_atom": -0.126, "structure_is_from": "the Materials Project"}], "energy_above_that_mixture_meV_per_atom": 45}, "notes_on_the_results": {"notes": ["No lower state came from starting with parallel spins."]}, "run_times": {"relaxation_and_ground_state": ["The learned potential PET-MAD, first guess at the structure, which DFT may not use (10 atoms): 11 s on 4 vCPUs (AMD EPYC).", "r²SCAN single point, 5 runs (10 atoms): from 14 s (144 k-points, light settings) to 33 s (432 k-points) on 4 vCPUs (AMD EPYC), summing to 1.8 min.", "r²SCAN relaxation (10 atoms, 196 k-points, 4 steps): 11 s on 16 vCPUs (AMD EPYC).", "r²SCAN single point with band energies (10 atoms, 200 k-points, bands at 121 k-points): 15 s on 16 vCPUs (AMD EPYC).", "Together these used 15 vCPU-minutes."]}}